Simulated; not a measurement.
{"formula": "ZnGeP2", "space_group": "I-42d", "property": "the elastic constants, and the bulk, shear and Young's moduli", "method": {"name": "small strains, starting from the crystal as relaxed in optB86b-vdW", "program": "VASP 6.6.1", "run_in": "optB86b-vdW", "as_run": ["VASP strained the relaxed crystal, in optB86b-vdW."], "in_general": "The cell is strained slightly along each independent direction, its atoms are relaxed, and the elastic constants are read from the stresses, in the ground state's own method and magnetic order. The moduli are Hill's means for a dense polycrystal at 0 K. They say how a perfect crystal gives at first, and nothing of when it yields or breaks. Our DFT code, VASP or ABINIT gives the forces and stresses, and our own scripts fit the constants to them. Outside our DFT code they also relax the atoms, and they correct VASP's stress for its cutoff."}, "notes": ["VASP strained the relaxed crystal, in optB86b-vdW."], "structure": {"cell": {"a": 5.466, "c": 10.772}, "sites": [["Zn", "4a", 0, 0, 0], ["Ge", "4b", 0, 0, 0.5], ["P", "8d", 0.2527, 0.25, 0.125]], "relaxed_in": "optB86b-vdW", "starting_structure": "a measured one from the Crystallography Open Database"}, "values": {"bulk_modulus_in_GPa": 78, "shear_modulus_in_GPa": 49, "Young's_modulus_in_GPa": 122}, "notes_on_the_results": {"notes": ["Elastic constants in GPa (atoms relaxed under strains of about 1%, x along a and y in the plane of a and b): C₁₁ = 124, C₁₂ = 54.8, C₁₃ = 56.2, C₃₃ = 123, C₄₄ = 63.9, C₆₆ = 63.1.", "A polycrystal, by Hill's mean: bulk modulus 78.3 GPa, shear modulus 49.4 GPa, Young's modulus 122 GPa, Poisson's ratio 0.24."]}, "run_times": {"this_calculation": ["The learned potential PET-OMat, finite-difference Hessian to precondition DFT's relaxation, 4 runs (8 atoms): 10 to 11 s each on 4 vCPUs (AMD EPYC), summing to 41 s.", "VASP, optB86b-vdW relaxation in a fixed cell for the elastic constants, 4 runs (8 atoms, 147 k-points): from 73 s (2 steps) to 2.3 min (3 steps) on 16 vCPUs, summing to 6.7 min.", "Together these used 1.8 vCPU-hours."]}}